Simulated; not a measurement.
{"formula": "EuPdTl2", "space_group": "Cmcm", "property": "magnetic ordering temperature, exchange couplings and magnons", "method": {"name": "r²SCAN+U (U = 5.4 eV on Eu) linear response, with a classical Monte Carlo", "program": "The DFT code and UppASD 6.0.2"}, "notes": ["These values belong to the calculated collinear order, which may well not be the real one, and another order would have others.", "The spins are turned slightly, with all the electrons free to relax, and the energy is mapped on E = −Σ J e·e over pairs of unit vectors, so a positive J favours parallel spins.", "The Curie–Weiss temperature is much rougher than an ordering temperature, and can have the wrong sign where couplings compete.", "A coupling's neighbours are the number of such pairs that an atom of its first site has, on average.", "The values leave out spin–orbit coupling.", "The remaining notes are on the crystal's structure and ground state.", "r²SCAN puts Eu's filled 4f levels too high, which narrows the gap of a compound of divalent Eu or closes it, and its volume can be 5% too small.", "r²SCAN can choose the wrong magnetic order in a metal."], "caution": "Some of these results are doubtful; see the notes after them.", "structure": {"cell": {"a": 4.473, "b": 10.915, "c": 8.168}, "sites": [["Eu", "4c", 0, 0.0676, 0.25], ["Pd", "4c", 0, 0.7834, 0.25], ["Tl", "8f", 0, 0.3562, 0.0497]], "relaxed_in": "r²SCAN", "starting_structure": "a measured one from the Crystallography Open Database"}, "values": {"curie_temperature_K": 17, "mean_field_temperature_K": 23, "curie_weiss_temperature_K": 23, "model_keeps_the_order": true, "magnon_bandwidth_meV": 3.6, "mean_spins_with_what_they_induce_μB": {"Eu": 7.22}, "chief_couplings": [{"pair": "Eu–Eu", "distance_Å": 4.34, "neighbours": 2, "J_meV": 0.53}, {"pair": "Eu–Eu", "distance_Å": 4.47, "neighbours": 2, "J_meV": -0.5}, {"pair": "Eu–Eu", "distance_Å": 5.9, "neighbours": 4, "J_meV": 0.42}, {"pair": "Eu–Eu", "distance_Å": 6.23, "neighbours": 4, "J_meV": 0.67}, {"pair": "Eu–Eu", "distance_Å": 8.35, "neighbours": 4, "J_meV": 0.29}, {"pair": "Eu–Eu", "distance_Å": 8.81, "neighbours": 4, "J_meV": 0.55}]}, "ground_state": {"method": "r²SCAN", "program": "dft", "energy_above_hull_meV_per_atom": 0, "magnetic_order": "ferromagnetic", "kind_of_order_is_decided_in_this_method": false}, "notes_on_the_results": {"notes": ["Europium's couplings are weak, so they can be sensitive to the PAW data, to the U, and to the orbitals on which that acts, which here are orthogonalised pseudo-atomic ones.", "In this calculation it is a metal.", "All of one atom's couplings add up to: Eu +5.89 meV. The model fades them out between 12 and 24 Å, and each sum is of the faded ones, though the chief couplings are given whole. Couplings that aren't listed change these sums markedly.", "This order isn't quite stable in the model, but cooling it in UppASD finds nothing that is lower by a thousandth of its energy. But the DFT code, with all the couplings that its k-mesh gives and none faded out, warned that the order is unstable. So it is doubtful that the order holds, though the model keeps it.", "In one direction its order has next to no stiffness, since its layers or chains are hardly coupled or since couplings cancel, and a lone layer or chain of such spins never quite orders. So the Monte Carlo's figure is only an estimate: the temperature at which the order spreads across the finite sample that was simulated, or across one of its layers. Whether and where the real crystal orders would depend on its anisotropy and on quantum fluctuations, which are left out. Couplings that oppose this order cancel 45% of those that favour it. The Monte Carlo's figure is sensitive to errors in that share.", "The magnons are from linear spin-wave theory without anisotropy, and some spins twist almost freely, at least in one direction, so no stiffness is given for the long waves. The higher magnons would be broadened by the electrons' spin flips.", "The response is on a k-mesh of 648 points, with a smearing of 0.1 eV.", "A metal's distant couplings converge slowly. In our test on 142 metals of up to 16 atoms, by the force theorem, a k-mesh 1.5 times as fine, with the couplings faded out by 36 Å, changed the mean-field temperature by a median 1%. It changed those stiffnesses and magnon speeds that we would give as values by a median 3%, and one in ten by over 14%, and it reversed the order's stability against small turns in 9 of the metals.", "The remaining notes are on the crystal's structure and ground state.", "The magnetic order is undecided, since the lowest states are too close to rank with confidence."]}, "run_times": {"this_property": ["r²SCAN+U single point (8 atoms, 80 k-points, spin-polarised, light settings): 13 s on 4 vCPUs (AMD EPYC).", "r²SCAN+U single point with exchange couplings (8 atoms, 648 k-points, spin-polarised): 5.2 min on 16 vCPUs (AMD EPYC).", "UppASD, classical Heisenberg Monte Carlo temperature scan with the model's ground state and spin waves (2 spins and 574 couplings per cell, supercells of some thousands of spins): 5.7 min on 2 vCPUs (AMD EPYC).", "Together these used 96 vCPU-minutes."]}}